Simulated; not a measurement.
{"formula": "CsNaPb2I6", "space_group": "R3", "property": "Bader charges", "method": {"name": "r²SCAN+rVV10, with Bader's analysis of the density", "program": "our DFT code", "known_error": "In our tests on over 100 crystals, our DFT code's and VASP's mean charges of an element differed by 0.01 e in the median, and by about 0.3 e at most, in perchlorates, where our DFT code's match a calculation with all the electrons."}, "notes": ["A Bader charge is not an oxidation state: in a salt it's usually smaller, and in an alloy it also counts how the atoms share the space.", "Our own script averages the atoms' charges, and gives any maximum of the density on a bond between two like atoms of a non-metal or metalloid to those atoms.", "The values leave out spin–orbit coupling.", "The remaining notes are on the crystal's structure and ground state.", "Without spin–orbit coupling, the gap in r²SCAN+rVV10 of a halide of Tl or Pb is typically about 10% too narrow.", "With spin–orbit coupling a gap in r²SCAN+rVV10 is usually too narrow, so it needn't be nearer the real one than the gap without."], "structure": {"cell": {"a": 8.44, "c": 21.96}, "sites": [["Cs", "3a", 0, 0, 0], ["Na", "3a", 0, 0, 0.466], ["Pb", "3a", 0, 0, 0.2694], ["Pb", "3a", 0, 0, 0.7827], ["I", "9b", 0.0056, 0.3533, 0.5311], ["I", "9b", 0.0107, 0.5766, 0.0331]], "relaxed_in": "r²SCAN+rVV10", "starting_structure": "a calculated one from the Alexandria database"}, "values": {"mean_charges_e": {"Cs": 0.84, "Na": 0.88, "Pb": 1.02, "I": -0.63}, "mean_basin_volumes_Å3": {"Cs": 41.9, "Na": 11.1, "Pb": 27.0, "I": 55.7}}, "ground_state": {"method": "r²SCAN+rVV10", "program": "our DFT code", "energy_above_hull_meV_per_atom": 62, "magnetic_order": "none"}, "notes_on_the_results": {"notes": ["The basins leave out 2% of the cell, where the density is under 0.001 electrons per bohr³."]}, "run_times": {"this_property": ["Our DFT code, r²SCAN+rVV10 single point with Bader charges (10 atoms, 98 k-points): 37 s on 4 vCPUs (Intel Xeon)."]}}